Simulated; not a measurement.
{"formula": "IrSbS", "space_group": "Pca2_1", "property": "band gap", "method": {"name": "HSE06, without phonons or spin–orbit coupling, but for the values that name the coupling", "program": "dft", "known_error": "In our tests on nine compounds of Pd, Pt or Ir without moments, none an oxide, fluoride or chloride, HSE06 missed the measured gap by 0.3 eV on average, either way."}, "notes": ["In our tests on eight semiconductors of Ru or Ir, HSE06's gaps were 0.3 eV wider than measured on average, and r²SCAN's were the nearer in six.", "HSE06's band edges were sought on its k-mesh, at points where the ground state's bands lie at or near their edges, and where its own levels pointed to a narrower gap. So a place that symmetry doesn't fix is usually taken from those bands, and is only rough.", "The change that spin–orbit coupling makes to the gap is from HSE06 made self-consistent with it.", "Coordinates of k are in the reciprocal axes of the conventional cell."], "structure": {"cell": {"a": 6.079, "b": 6.066, "c": 6.079}, "sites": [["Ir", "4a", 0.0093, 0.2347, 0], ["Sb", "4a", 0.1194, 0.6344, 0.1166], ["S", "4a", 0.118, 0.1266, 0.3795]], "relaxed_in": "r²SCAN", "starting_structure": "a calculated one from the Materials Project"}, "values": {"band_gap_eV": 1.82, "gap_type": "indirect", "valence_top_at": "near k = (0.4, 0.4, 0)", "conduction_bottom_at": "Γ", "least_direct_gap_eV": 2.34, "least_direct_gap_at": "near k = (0, 0.2, 0)", "band_gap_with_spin_orbit_eV": 1.8, "least_direct_gap_with_spin_orbit_eV": 2.26}, "ground_state": {"method": "r²SCAN", "program": "dft", "energy_above_hull_meV_per_atom": 0, "band_gap_eV": 1.3, "band_gap_with_spin_orbit_eV": 1.27, "magnetic_order": "none"}, "run_times": {"this_property": ["HSE06 single point with band energies, 2 runs (12 atoms): 27 s (3×3×3 k-mesh, bands at 2 k-points) and 84 s (5×5×5 k-mesh, bands at 6 k-points) on 16 vCPUs (AMD EPYC).", "HSE06+SOC single point with band energies (12 atoms, 3×3×3 k-mesh, bands at 2 k-points): 3.7 min on 16 vCPUs (AMD EPYC).", "Together these used 89 vCPU-minutes."]}}